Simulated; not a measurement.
{"formula": "La3Y4Ag", "space_group": "P4/mmm", "property": "magnetic moments under pressure", "method": {"name": "r²SCAN, from cells of slightly less and more volume with the shape and atoms relaxed, at 0 K", "program": "dft", "known_error": "In our tests of r²SCAN on three strongly magnetic metals, the net moment's fall with pressure was within 12% of the measured one in two of them, but three times too small in YFe₂, and in 29 crystals whose d ln m/d ln V was 1 or more, another meta-GGA found no magnetic order in half, and typically differed by a factor of two in the rest."}, "notes": ["The remaining notes are on the crystal's structure and ground state.", "r²SCAN can give a metal moments that are too large, or that the real one lacks, and can choose the wrong order."], "values": {"log_moment_slope_with_log_volume": 0.71, "hydrostatic_bulk_modulus_GPa": 38.1}, "structure": {"cell": {"a": 3.749, "c": 18.529}, "sites": [["La", "1a", 0, 0, 0], ["La", "2g", 0, 0, 0.2709], ["Y", "2h", 0.5, 0.5, 0.1357], ["Y", "2h", 0.5, 0.5, 0.4074], ["Ag", "1b", 0, 0, 0.5]], "relaxed_in": "r²SCAN", "starting_structure": "a calculated one from the Alexandria database"}, "ground_state": {"method": "r²SCAN", "program": "dft", "energy_above_hull_meV_per_atom": 19, "magnetic_order": "antiferromagnetic"}, "notes_on_the_results": {"notes": ["With 2% less and more volume (steps of 0.02 in ln V), and the shape and atoms relaxed, in the same magnetic order, the pressure changes by +0.79 and −0.74 GPa, which is a bulk modulus of 38.1 GPa. Each 1% of volume changes a by 0.34% and c by 0.32%.", "The integral of the spin density's size, which is 0.66 μB per atom, changes by −1.51% when squeezed and by +1.35% when stretched, so d ln m/d ln V is 0.71."]}, "run_times": {"this_property": ["r²SCAN relaxation in a fixed cell, 5 runs (8 atoms, 507 k-points, spin-polarised): from 36 s (1 step) to 72 s (3 steps) on 16 vCPUs (AMD EPYC), summing to 4.1 min."]}}